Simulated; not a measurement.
{"formula": "Cs2SnAs2", "space_group": "Ibam", "property": "refractive index and optical absorption", "method": {"name": "r²SCAN+rVV10 by independent particles, moved to HSE06's gap, without excitons, local fields, phonons or spin–orbit coupling", "program": "dft", "known_error": "In our tests on 54 crystals with direct gaps over 1.2 eV, it missed the refractive index measured below the gap by 3% on average, while Abbe numbers were about a quarter too high, and absorption near the edge was often only half the measured."}, "notes": ["The onsets share the error of HSE06's gap. In our tests on 150 semiconductors to which it gave 1 to 4 eV, HSE06 missed the measured gap by 0.3 eV on average, and was up to about 1 eV too narrow in ionic ones.", "The remaining notes are on the crystal's structure and ground state.", "The gap in r²SCAN+rVV10 is typically 20 to 30% too narrow, by our tests."], "caution": "Some of these results are doubtful; see the notes after them.", "values": {"refractive_index_at_long_wavelengths": 2.54, "electronic_permittivity": 6.44, "refractive_index_at_589_nm": 3.08, "refractive_index_at_589_nm_by_polarisation": {"along a": 2.92, "along b": 2.98, "along c": 3.31}, "birefringence_at_long_wavelengths": 0.317, "birefringence_at_589_nm": 0.388, "abbe_number": null, "onset_of_direct_absorption_at_1_per_μm_eV": 2.1, "onset_above_band_gap_eV": 0.42, "onset_of_direct_absorption_at_10_per_μm_eV": 2.27, "direct_absorption_at_589_nm_per_μm": 1.1, "efficiency_of_an_ideal_solar_cell_0.5_μm_thick_by_direct_absorption_percent": 16.1}, "structure": {"cell": {"a": 7.707, "b": 14.698, "c": 6.932}, "sites": [["Cs", "8j", 0.1598, 0.3531, 0], ["Sn", "4a", 0, 0, 0.25], ["As", "8j", 0.1758, 0.099, 0]], "relaxed_in": "r²SCAN+rVV10", "starting_structure": "a measured one from the Crystallography Open Database"}, "ground_state": {"method": "r²SCAN+rVV10", "program": "dft", "energy_above_hull_meV_per_atom": 0, "magnetic_order": "none"}, "notes_on_the_results": {"notes": ["Every transition is moved up by 0.38 eV, which makes the least direct gap 2.00 eV, as in HSE06. The band gap in HSE06 is 1.68 eV, and without phonons nothing is absorbed between the two.", "The transition across r²SCAN+rVV10's least direct gap, at Γ, is forbidden or nearly so: its Kane energy 2|p|²/m is under 0.01 eV. The first transition at that point whose mean Kane energy is 1 eV or more lies 0.15 eV higher.", "Some polarisation reaches 1 per μm at 2.05 eV, and at 2.15 eV all of them do, a spread of 0.10 eV. By axis, it is first reached at 2.12 eV along a, 2.05 eV along b and 2.15 eV along c.", "Up to 9 eV, the mean ε₂, smoothed, has peaks of 9.8 at 3.6 eV, 8.8 at 4.3 eV and 9.5 at 4.8 eV.", "Light of 589 nm lies above the direct gap, so the index there is the real part of a complex one, which we haven't tested and which can change fast with the wavelength. The mean index rises by 0.1664 from 656 to 486 nm, for an Abbe number of 12.5, which doesn't count, since the crystal absorbs at or near those wavelengths.", "Sunlight (AM1.5G) offers 23.2 mA/cm² above the band gap of 1.68 eV, of which a film 500 nm thick on a mirror, with no reflection at its front, absorbs 12.8 by direct transitions. With only the radiative loss of a perfect absorber with that gap, a film's efficiency would be 16.1%. With so indirect a gap a real film also absorbs with a phonon's help, as silicon does, and could be far more efficient."]}, "run_times": {"this_property": ["HSE06 single point with band energies (10 atoms, 48 k-points, bands at 5 k-points): 43 s on 16 vCPUs (AMD EPYC).", "r²SCAN+rVV10 single point with independent-particle optics, 2 runs (10 atoms, 48 k-points): 34 s (1 k-point for the optics, 22 empty bands) and 7.0 min (66 empty bands) on 4 vCPUs (AMD EPYC).", "Together these used 42 vCPU-minutes."]}}